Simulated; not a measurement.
{"formula": "Hf5Co6Zn", "space_group": "Immm", "property": "relaxed structure and formation energy", "method": {"name": "r²SCAN", "program": "dft", "known_error": "On magnetic metals in our tests, it missed measured formation enthalpies by 0.08 eV per atom and volumes by 2% on average. Its competing phases and elements may have used any of our builds. Put on one zero, their energies agreed within 0.13 meV per atom in nine of ten, but about one magnetic run in fifty ended in another state."}, "notes": ["A learned potential took the relaxation's first steps, and DFT finished it. No distortion of lower symmetry was looked for, except any that an order of spins or orbitals brings, so the crystal may be unstable against one.", "The values with spin–orbit coupling rest on a further run, with no atom moved and the spins started along c. All the others leave it out.", "The hull is built from a list of measured and predicted phases of these elements, in the same method. Most of those were relaxed by a learned potential and then loosely by DFT, which in a few left the potential's cell as it was.", "In our tests the cohesive energies of 22 transition metals missed by 0.4 eV per atom on average, and a compound carries its elements' errors in proportion.", "The states at the Fermi level are averaged over about 0.1 eV.", "A label such as Hf1 counts that element's sites, in the structure's order.", "The formation energy is relative to hcp Hf, ferromagnetic fcc Co (lower in r²SCAN than its usual form) and hcp Zn.", "Our list of phases has no other structure of this formula, so none was compared.", "r²SCAN puts the magnetic metals Cr, Fe and Co too low in energy beside many of their compounds, so one that has been made can seem unstable, most of all where that element is among its competing phases. In our tests, the formation energies of CoSb, Co₂P, Zr₂Co, HfCo₂, FeGe, FeSi and Cr₃Si lay about 0.1 to 0.2 eV per atom above measured ones, but those of Pt's alloys with Cr or Fe (CrPt₃, FePt, FePt₃ and Fe₃Pt) lay about as far below.", "r²SCAN can give a metal moments that are too large, or that the real one lacks, and can choose the wrong order."], "values": {"formation_energy_eV_per_atom": -0.347, "energy_above_hull_meV_per_atom": 10, "cohesive_energy_eV_per_atom": 5.48, "band_gap_eV": 0.0, "states_at_fermi_level_per_eV_per_atom": 0.32, "unenhanced_sommerfeld_coefficient_mJ_per_K2_per_mol_of_atoms": 0.75, "density_g_per_cm3": 12.0, "volume_Å3_per_atom": 15.12, "magnetic_order": "ferromagnetic", "kind_of_order_is_decided_in_this_method": true, "net_moment_μB_per_formula_unit": 4.17, "formation_energy_with_spin_orbit_eV_per_atom": -0.357, "band_gap_with_spin_orbit_eV": 0.0, "states_at_fermi_level_with_spin_orbit_per_eV_per_atom": 0.31, "dimensions_of_bonding": 3, "is_polar": false, "nearest_neighbours_Å": {"Hf–Co": 2.63, "Co–Zn": 2.74}, "neighbours": {"Hf1": "8 Co (4 at 2.65 and 4 at 2.71 Å), 2 Zn at 3.13 Å and 4 Hf at 3.14 Å", "Hf2": "8 Co (2 at 2.63, 4 at 2.72 and 2 at 2.77 Å), 2 Zn at 3.01 Å and 4 Hf (2 at 3.13 and 2 at 3.18 Å)", "Hf3": "8 Co (2 at 2.66, 4 at 2.68 and 2 at 2.69 Å) and 6 Hf (2 at 3.13, 2 at 3.14 and 2 at 3.18 Å)", "Co1": "6 Hf (2 at 2.63, 2 at 2.65 and 2 at 2.69 Å), 2 Zn at 2.74 Å and 5 Co (1 at 2.98 and 4 at 3.13 Å)", "Co2": "7 Hf at 2.66 to 2.77 Å, 1 Zn at 2.74 Å and 6 Co at 3.06 to 3.18 Å", "Zn": "8 Co at 2.74 Å and 6 Hf (4 at 3.01 and 2 at 3.13 Å)"}, "lowest_mixture_of_other_formulas": [{"formula": "HfCo", "space_group": "Pm-3m", "share_of_atoms": 0.608, "formation_energy_eV_per_atom": -0.412, "structure_is_from": "the Materials Project"}, {"formula": "HfCoZn", "space_group": "Cmcm", "share_of_atoms": 0.25, "formation_energy_eV_per_atom": -0.308, "structure_is_from": "Alexandria"}, {"formula": "Hf6Co23", "space_group": "Fm-3m", "share_of_atoms": 0.142, "formation_energy_eV_per_atom": -0.211, "structure_is_from": "the Materials Project"}], "energy_above_that_mixture_meV_per_atom": 10}, "structure": {"cell": {"a": 4.393, "b": 6.254, "c": 13.207}, "sites": [["Hf", "2a", 0, 0, 0], ["Hf", "4i", 0, 0, 0.3439], ["Hf", "4j", 0.5, 0, 0.1696], ["Co", "4h", 0, 0.2618, 0.5], ["Co", "8l", 0, 0.2454, 0.1692], ["Zn", "2d", 0.5, 0, 0.5]], "relaxed_in": "r²SCAN", "before_relaxation": {"source": "a calculated one from the Alexandria database", "space_group": "Immm", "cell": {"a": 4.385, "b": 6.266, "c": 13.189}, "sites": [["Hf", "2a", 0, 0, 0], ["Hf", "4i", 0, 0, 0.3455], ["Hf", "4j", 0.5, 0, 0.1705], ["Co", "4h", 0, 0.2654, 0.5], ["Co", "8l", 0, 0.2439, 0.1698], ["Zn", "2d", 0.5, 0, 0.5]]}}, "run_times": {"relaxation_and_ground_state": ["The learned potential PET-OMat, first guess at the structure, which DFT may not use (12 atoms): 6 s on 4 vCPUs (AMD EPYC).", "r²SCAN single point, 7 runs (12 atoms): from 27 s (48 k-points, spin-polarised) to 94 s (200 k-points, spin-polarised, light settings) on 4 vCPUs (Intel Xeon), summing to 6.5 min.", "r²SCAN single point, 18 runs (spin-polarised): from 10 s (12 atoms, 240 k-points, light settings) to 2.3 min (24 atoms, 240 k-points) on 16 vCPUs, summing to 13 min.", "r²SCAN relaxation, 6 runs (spin-polarised): from 58 s (12 atoms, 192 k-points, 5 steps) to 2.9 min (24 atoms, 240 k-points, 4 steps) on 16 vCPUs (Intel Xeon), summing to 10 min.", "r²SCAN single point with band energies, 2 runs (12 atoms, 480 k-points, spin-polarised): 36 s (bands at 21 k-points) and 59 s (bands at 220 k-points) on 16 vCPUs (Intel Xeon).", "r²SCAN single point with density of states (12 atoms, 135 k-points, 1,080-point k-mesh for the density of states, spin-polarised): 21 s on 16 vCPUs (AMD EPYC).", "r²SCAN+SOC single point with density of states (12 atoms, 135 k-points, 1,080-point k-mesh for the density of states): 1.8 min on 16 vCPUs (Intel Xeon).", "Together these used 7.7 vCPU-hours."]}}